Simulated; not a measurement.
{"formula": "Li6NICl2", "space_group": "C2/m", "property": "orbital make-up of the electronic states", "method": {"name": "r²SCAN, with Löwdin's projections of the states", "program": "our DFT code", "known_error": "In our tests on 61 crystals, our DFT code and VASP agreed within 0.05 eV on a centre and 1 point on a share nine times in ten, but another choice of orbitals often changes a share by 10 to 60% of itself, and typically moves a centre by 0.1 eV, or by 0.3 for an early metal's d and 0.7 for a metal's p."}, "notes": ["Our DFT code projects the states on free atoms' orbitals, made orthogonal by Löwdin's method, and our own script averages over energy, so counts and shares are approximate.", "A shell's centre is the mean energy of the middle 80% of its filled states, over all its element's atoms, and its marks are the means around their 10% and 90% points. Its count includes its share of the bonds, so a formally empty shell has one too.", "What a shell has below the lowest energy that is counted, as in the 2s bands of N, O and F, is left out, so its count can be short.", "Energies are from the valence-band top, and states are counted down to −12 eV. A shell may have gaps between its marks, so its centre is a mean and needn't be a level. Weight in a distant band can pull a mark far out, and the centre too.", "The shares of the highest filled and the lowest empty state are means over any states that are degenerate with them. Those within 0.3 eV can differ, since a flatter band nearby can outweigh that state.", "These states are calculated without spin–orbit coupling, which would split I 5p.", "The remaining notes are on the crystal's structure and ground state.", "The gap in r²SCAN is typically 20 to 30% too narrow, by our tests."], "caution": "Some of these results are doubtful; see the notes after them.", "values": {"filled_shells": {"N 2p": {"electrons_per_atom": 5.0, "centre_eV": -0.25, "lower_mark_eV": -0.4, "upper_mark_eV": -0.1}, "I 5p": {"electrons_per_atom": 5.6, "centre_eV": -2.62, "lower_mark_eV": -3.9, "upper_mark_eV": -2.1}, "Cl 3p": {"electrons_per_atom": 5.7, "centre_eV": -4.18, "lower_mark_eV": -4.7, "upper_mark_eV": -3.3}}, "shares_within_0.3_eV_of_the_valence_band_top_percent": {"N 2p": 82, "I 5p": 3, "Cl 3p": 2, "the rest": 13}, "shares_within_0.3_eV_of_the_conduction_band_bottom_percent": {"N 2p": 1, "I 5p": 1, "the rest": 98}, "shares_of_the_highest_filled_state_percent": {"N 2p": 81, "I 5p": 9, "the rest": 10}, "shares_of_the_lowest_empty_state_percent": {"the rest": 100}}, "structure": {"cell": {"a": 8.35, "b": 8.249, "c": 6.616, "beta": 125.64}, "sites": [["Li", "4i", 0.0996, 0, 0.8013], ["Li", "8j", 0.1744, 0.1686, 0.2178], ["N", "2a", 0, 0, 0], ["I", "2b", 0, 0.5, 0], ["Cl", "4h", 0, 0.222, 0.5]], "relaxed_in": "r²SCAN", "starting_structure": "a calculated one, made by putting other elements into a structure from the Materials Project or the Crystallography Open Database and relaxing it with the learned potential PET-OMat"}, "ground_state": {"method": "r²SCAN", "program": "our DFT code", "energy_above_hull_meV_per_atom": 25, "magnetic_order": "none"}, "notes_on_the_results": {"notes": ["The rest of the states lies in shells that aren't named, such as most elements' outer s, or in no orbital, as between the atoms. At the conduction-band bottom it is so large that the named shells are a poor description. Most metals' empty p shells aren't projected on, so their neighbours' counts and shares take in part of that weight."]}, "run_times": {"this_property": ["Our DFT code, r²SCAN single point with density of states (10 atoms, 5×5×5 k-mesh, 11×11×11 k-mesh for the density of states): 21 s on 16 vCPUs (Intel Xeon)."]}}